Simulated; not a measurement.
{"subject": "Diffusion of Zr in place of Si, with one Si vacancy, along the (101) twin boundary of NiSi (MnP type)", "series": ["Vacancies, alone or with a guest, diffusing along the (101) twin boundary of NiSi (MnP type), in which the moving element changes", "Diffusion of Zr in place of Si, with one Si vacancy, along grain boundaries of NiSi (MnP type), in which the boundary changes"], "method": "Plane-wave PAW r²SCAN, at a cutoff of 480 eV, with no spin–orbit coupling, zero-point energy, tunnelling or entropy. The periodic cell has 224 sites and one defect, 10.1 Å from its images. Its size is fixed, as are the atoms at its second boundary, 13.3 Å away. The perfect crystal's cell has 96 sites, and meshes that are about as dense. A learned potential proposed the defect's forms and the hops between them, some of several atoms at once, within about 4.5 Å of the boundary. An optimiser of ours then relaxed on r²SCAN's forces the forms that might be lowest, and the forms and saddles of the lowest routes, aiming at 0.03 eV/Å, on 4 k-points and with a Gaussian smearing of 0.25 eV. Those runs had no spin. It passed by those of the host's hops that the potential, corrected by the case's DFT results, put about 0.3 eV or more under their route's top. Hops in which atoms pass from site to site in a ring round the cell, or that take an antisite about half its width from the rest of the defect, were left out. Each relaxed hop was traced from end to end, in steps that move no atom by more than about 1 Å, so a short one may have no points but its ends and its top. No frequencies were calculated. Each energy is a single point on 21 k-points, with a search for lower electronic states, extrapolated from a smearing of 0.15 eV. There the program solves a few k-points and interpolates to the rest, and the search's trials take a coarser mesh. The other methods are such single points on r²SCAN's deciding structures, on 21 k-points, scaled to their own volume of NiSi: PBEsol (360 eV, lengths × 0.9978) and RPBE (360 eV, lengths × 1.0162). Lengths, charges and moments are r²SCAN's. A route is a chain of hops that carries Zr on without end, at least partly along the named direction, and its migration barrier is its highest point over that defect's lowest form. A guest and its vacancy or extra atom travel together, within about half the cell's width, so routes on which they part are left out. Of the host's atoms only Si was sent from site to site, so forms and routes with antisites weren't sought, though any that turned up count. They could raise or lower the barrier. Each migration barrier counts from the lowest state in its own cell, so where the boundary binds the mover it can have a higher one than the crystal and still carry more.", "known_errors": "In random cases without a gap, a second search, twice as hard and on another potential, changed the easiest direction's value by 0.03 eV on average (2% of the mean value), and by over 0.1 eV in 4 of 32, and the other direction's by 0.02 eV on average (1% of the mean value), and by over 0.1 eV in 3 of 32. In tests, mostly of metals' grain boundaries, a new search in a cell of about twice the area changed the easiest direction's value by 0.15 eV on average (8% of the mean value), and by over 0.1 eV in 7 of 12, and the other direction's by 0.13 eV on average (6% of the mean value), and by over 0.1 eV in 3 of 11. One ordered boundary or interface at 0 K isn't a real one, which is more disordered and has many routes. ", "lab_check": "Too few measurements could be compared to pass or fail our migration barriers in conducting compounds. The mean error of r²SCAN was 1.56 eV for 3 loosely measured activation energies of guests in films of TiN (205% of their size, with all of ours too high). Such measurements disagree widely, and a film may have open gaps between its grains.", "clean_boundary": {"method": "r²SCAN", "crystal": "MnP type", "disorientation_deg": 85.01, "energy_J_m2": 0.573, "excess_volume_A": 0.15, "roomiest_hole_radius_A": 2.06, "roomiest_hole_radius_in_the_bulk_A": 1.93, "repeat_in_coincidence_cells": 2, "found_by": "A search of 978 trials on interatomic potentials, ranked by the learned PET-MAD, varied the grains' slide, the boundary's number of atoms and its repeat, at the crystal's composition. r²SCAN relaxed the lowest candidates, and this is the lowest of those that ended soundly, or the simplest that ties with it."}, "doubts": ["Some of these results are doubtful; see the notes after them."], "in_the_perfect_crystal": [{"defect": "Zr in place of Si, with one Si vacancy", "searched": {"PET-MAD": {"starts": 53, "forms": 34, "paths": 293}, "r²SCAN": {"forms": 6, "paths": 5, "further_tops_looked_at": 4}}, "forms": [{"form": "A", "Zr": {"neighbours_A": {"Ni": [2.57, 2.66, 2.8, 2.87, 2.92, 3.06, 3.15], "Si": [2.72, 2.81, 2.86, 2.91, 3.0]}, "next_atom_beyond_those_A": 3.32, "Voronoi_volume_A3": 17.2, "from_the_nearest_Si_site_A": 1.22, "Bader_charge_e": 1.67}, "emptiest_Si_site_before_it_was_emptied": {"neighbours_A": {"Ni": [2.26, 2.31, 2.31, 2.36, 2.39, 2.39], "Si": [2.65, 2.65]}, "next_atom_beyond_those_A": 3.16, "Voronoi_volume_A3": 12.3}, "nearest_atom_to_that_site_now_A": 1.63, "Zr_to_that_A": 1.63, "host_atoms_well_off_their_sites": 2, "over_the_lowest_form_eV": {"r²SCAN": 0.0}}, {"form": "B", "Zr": {"neighbours_A": {"Ni": [2.51, 2.66, 2.67, 2.79, 2.93, 3.04, 3.05], "Si": [2.62, 2.78, 2.82, 3.0]}, "next_atom_beyond_those_A": 3.23, "Voronoi_volume_A3": 16.4, "from_the_nearest_Si_site_A": 0.93, "Bader_charge_e": 1.64}, "emptiest_Si_site_before_it_was_emptied": {"neighbours_A": {"Ni": [2.26, 2.31, 2.31, 2.36, 2.39, 2.39], "Si": [2.65, 2.65]}, "next_atom_beyond_those_A": 3.16, "Voronoi_volume_A3": 12.3}, "nearest_atom_to_that_site_now_A": 1.67, "Zr_to_that_A": 2.34, "host_atoms_well_off_their_sites": 1, "over_the_lowest_form_eV": {"r²SCAN": 0.38}}, {"form": "C", "Zr": {"neighbours_A": {"Ni": [2.54, 2.59, 2.76, 2.81, 2.92, 2.94, 2.99], "Si": [2.62, 2.78, 2.88, 2.92, 2.97]}, "next_atom_beyond_those_A": 3.28, "Voronoi_volume_A3": 15.8, "from_the_nearest_Si_site_A": 0.81, "Bader_charge_e": 1.65}, "emptiest_Si_site_before_it_was_emptied": {"neighbours_A": {"Ni": [2.26, 2.31, 2.31, 2.36, 2.39, 2.39], "Si": [2.65, 2.65]}, "next_atom_beyond_those_A": 3.16, "Voronoi_volume_A3": 12.3}, "nearest_atom_to_that_site_now_A": 2.09, "Zr_to_that_A": 4.94, "host_atoms_well_off_their_sites": 1, "over_the_lowest_form_eV": {"r²SCAN": 0.88}}], "main_hops": [{"hop": 1, "between_forms": ["B", "C"], "atoms_that_move_A": [["Si", 2.0]], "Si_at_the_top": {"neighbours_A": {"Ni": [2.14, 2.15]}, "next_atom_beyond_those_A": 2.53, "Voronoi_volume_A3": 14.0, "Bader_charge_e": 0.64}, "top_over_its_two_ends_eV": {"r²SCAN": [0.97, 0.48]}, "top_over_the_lowest_form_eV": {"r²SCAN": 1.35}}], "lowest_route_in_any_direction": {"hops_in_a_repeat": 24, "repeat_A": 3.34, "highest_hop": 1, "migration_barrier_eV": {"r²SCAN": 1.35, "PBEsol": 1.24, "RPBE": 1.17}}}], "at_the_boundary": [{"defect": "Zr in place of Si, with one Si vacancy", "searched": {"PET-MAD": {"starts": 284, "forms": 415, "paths": 766}, "r²SCAN": {"forms": 63, "paths": 26, "further_tops_looked_at": 21}}, "forms": [{"form": "A", "Zr": {"height_A": 2.76, "neighbours_A": {"Ni": [2.65, 2.66, 2.69, 3.12, 3.21, 3.22, 3.25, 3.25], "Si": [2.77, 3.03, 3.05, 3.16, 3.17]}, "next_atom_beyond_those_A": 3.4, "Voronoi_volume_A3": 19.7, "from_the_nearest_Si_site_A": 1.13, "Bader_charge_e": 1.67}, "emptiest_Si_site_before_it_was_emptied": {"height_A": 1.82, "neighbours_A": {"Ni": [2.29, 2.32, 2.32, 2.32, 2.44], "Si": [2.66, 2.67, 2.71]}, "next_atom_beyond_those_A": 2.93, "Voronoi_volume_A3": 13.4}, "nearest_atom_to_that_site_now_A": 1.99, "Zr_to_that_A": 1.99, "host_atoms_well_off_their_sites": 2, "over_the_lowest_form_eV": {"r²SCAN": 0.0}}, {"form": "B", "Zr": {"height_A": 0.35, "neighbours_A": {"Ni": [2.51, 2.55, 2.55, 2.58, 2.58, 2.99, 3.12, 3.12], "Si": [2.84, 2.84, 2.93, 3.01, 3.02]}, "next_atom_beyond_those_A": 3.47, "Voronoi_volume_A3": 15.8, "from_the_nearest_Si_site_A": 0.16, "Bader_charge_e": 1.65}, "emptiest_Si_site_before_it_was_emptied": {"height_A": 0.21, "neighbours_A": {"Ni": [2.29, 2.31, 2.31, 2.36, 2.37], "Si": [2.67, 2.67]}, "next_atom_beyond_those_A": 3.08, "Voronoi_volume_A3": 13.5}, "nearest_atom_to_that_site_now_A": 2.28, "Zr_to_that_A": 3.9, "over_the_lowest_form_eV": {"r²SCAN": 0.54}}, {"form": "C", "Zr": {"height_A": 2.27, "neighbours_A": {"Ni": [2.6, 2.82, 2.86, 2.88, 2.99, 3.09], "Si": [2.71, 2.76, 2.87, 2.94]}, "next_atom_beyond_those_A": 3.32, "Voronoi_volume_A3": 17.9, "from_the_nearest_Si_site_A": 1.03, "Bader_charge_e": 1.63}, "emptiest_Si_site_before_it_was_emptied": {"height_A": 3.89, "neighbours_A": {"Ni": [2.24, 2.29, 2.29, 2.3, 2.39, 2.39], "Si": [2.71, 2.71]}, "next_atom_beyond_those_A": 3.14, "Voronoi_volume_A3": 12.3}, "nearest_atom_to_that_site_now_A": 1.84, "Zr_to_that_A": 1.84, "host_atoms_well_off_their_sites": 2, "over_the_lowest_form_eV": {"r²SCAN": 0.62}}, {"form": "D", "Zr": {"height_A": 0.35, "neighbours_A": {"Ni": [2.51, 2.54, 2.54, 2.56, 2.56, 2.99, 3.11, 3.11], "Si": [2.84, 2.84, 2.96, 3.05, 3.05]}, "next_atom_beyond_those_A": 3.47, "Voronoi_volume_A3": 15.7, "from_the_nearest_Si_site_A": 0.14, "Bader_charge_e": 1.66}, "emptiest_Si_site_before_it_was_emptied": {"height_A": 0.21, "neighbours_A": {"Ni": [2.29, 2.31, 2.31, 2.36, 2.37], "Si": [2.67, 2.67]}, "next_atom_beyond_those_A": 3.08, "Voronoi_volume_A3": 13.5}, "nearest_atom_to_that_site_now_A": 2.29, "Zr_to_that_A": 3.78, "over_the_lowest_form_eV": {"r²SCAN": 0.64}}, {"form": "E", "Zr": {"height_A": 1.45, "neighbours_A": {"Ni": [2.55, 2.68, 2.76, 2.91, 2.91, 2.92], "Si": [2.81, 2.83, 2.95, 3.06, 3.24]}, "next_atom_beyond_those_A": 3.32, "Voronoi_volume_A3": 17.7, "from_the_nearest_Si_site_A": 1.34, "Bader_charge_e": 1.66}, "antisites": ["Ni on Si, 2.3 Å from the empty site"], "atoms_between_sites": ["Ni", "Si", "Zr"], "element_of_the_empty_site": "Ni", "emptiest_Si_site_before_it_was_emptied": {"height_A": 0.21, "neighbours_A": {"Ni": [2.29, 2.31, 2.31, 2.36, 2.37], "Si": [2.67, 2.67]}, "next_atom_beyond_those_A": 3.08, "Voronoi_volume_A3": 13.5}, "nearest_atom_to_that_site_now_A": 0.57, "Zr_to_that_A": 3.02, "host_atoms_well_off_their_sites": 2, "over_the_lowest_form_eV": {"r²SCAN": 0.84}}, {"form": "F", "Zr": {"height_A": 1.77, "neighbours_A": {"Ni": [2.45, 2.48, 2.52, 2.63, 2.67, 3.05], "Si": [2.73, 2.76, 2.81, 2.87, 2.95]}, "next_atom_beyond_those_A": 3.11, "Voronoi_volume_A3": 15.1, "from_the_nearest_Si_site_A": 0.39, "Bader_charge_e": 1.63}, "emptiest_Si_site_before_it_was_emptied": {"height_A": 2.58, "neighbours_A": {"Ni": [2.26, 2.3, 2.3, 2.34, 2.35, 2.37], "Si": [2.63, 2.64]}, "next_atom_beyond_those_A": 3.13, "Voronoi_volume_A3": 12.1}, "nearest_atom_to_that_site_now_A": 1.81, "Zr_to_that_A": 4.24, "over_the_lowest_form_eV": {"r²SCAN": 0.95}}, {"form": "G", "Zr": {"height_A": 0.35, "neighbours_A": {"Ni": [2.53, 2.55, 2.55, 2.55, 2.57]}, "next_atom_beyond_those_A": 2.84, "Voronoi_volume_A3": 16.2, "from_the_nearest_Si_site_A": 0.17, "Bader_charge_e": 1.66}, "emptiest_Si_site_before_it_was_emptied": {"height_A": 2.58, "neighbours_A": {"Ni": [2.26, 2.3, 2.3, 2.34, 2.35, 2.37], "Si": [2.63, 2.64]}, "next_atom_beyond_those_A": 3.12, "Voronoi_volume_A3": 12.1}, "nearest_atom_to_that_site_now_A": 2.3, "Zr_to_that_A": 4.19, "host_atoms_well_off_their_sites": 1, "over_the_lowest_form_eV": {"r²SCAN": 1.22}}], "main_hops": [{"hop": 1, "between_forms": ["B", "D"], "atoms_that_move_A": [["Zr", 3.88]], "Zr_at_the_top": {"height_A": 0.09, "neighbours_A": {"Ni": [2.37, 2.56, 2.56, 2.72, 2.73]}, "next_atom_beyond_those_A": 3.04, "Voronoi_volume_A3": 17.8, "Bader_charge_e": 1.71}, "top_over_its_two_ends_eV": {"r²SCAN": [1.23, 1.14]}, "top_over_the_lowest_form_eV": {"r²SCAN": 1.78}}, {"hop": 2, "between_forms": ["E", "G"], "atoms_that_move_A": [["Zr", 3.01], ["Ni", 1.89]], "Zr_at_the_top": {"height_A": 0.2, "neighbours_A": {"Ni": [2.39, 2.42, 2.59, 2.65, 2.95], "Si": [2.9, 3.0]}, "next_atom_beyond_those_A": 3.06, "Voronoi_volume_A3": 17.1, "Bader_charge_e": 1.63}, "top": "A saddle that converged only to 0.13 eV/Å.", "top_over_its_two_ends_eV": {"r²SCAN": [1.07, 0.68]}, "top_over_the_lowest_form_eV": {"r²SCAN": 1.9}}, {"hop": 3, "between_forms": ["one that isn't listed", "one that isn't listed"], "atoms_that_move_A": [["Si", 3.01]], "Si_at_the_top": {"height_A": 2.54, "neighbours_A": {"Ni": [2.13, 2.14]}, "next_atom_beyond_those_A": 2.41, "Voronoi_volume_A3": 14.4, "Bader_charge_e": 0.59}, "top_over_the_lowest_form_eV": {"r²SCAN": 2.02}}, {"hop": 4, "between_forms": ["one that isn't listed", "one that isn't listed"], "atoms_that_move_A": [["Si", 3.01]], "Si_at_the_top": {"height_A": 2.53, "neighbours_A": {"Ni": [2.13, 2.14]}, "next_atom_beyond_those_A": 2.41, "Voronoi_volume_A3": 14.4, "Bader_charge_e": 0.59}, "top_over_the_lowest_form_eV": {"r²SCAN": 2.03}}, {"hop": 5, "between_forms": ["C", "F"], "atoms_that_move_A": [["Si", 3.2], ["Ni", 1.54], ["Si", 1.02], ["Ni", 0.85]], "Si_at_the_top": {"height_A": 3.6, "neighbours_A": {"Ni": [2.17, 2.17, 2.18, 2.26], "Si": [2.36, 2.59]}, "next_atom_beyond_those_A": 2.79, "Voronoi_volume_A3": 12.4, "Bader_charge_e": 0.39}, "top_over_its_two_ends_eV": {"r²SCAN": [1.42, 1.09]}, "top_over_the_lowest_form_eV": {"r²SCAN": 2.05}}], "lowest_route_along_[010]": {"hops_in_a_repeat": 33, "repeat_A": {"[010]": 6.69, "[-101]": 0.0}, "highest_hop": 5, "migration_barrier_eV": {"r²SCAN": 2.05, "PBEsol": 1.91, "RPBE": 1.78}}, "lowest_route_along_[-101]": {"hops_in_a_repeat": 18, "repeat_A": {"[010]": 0.0, "[-101]": 7.56}, "highest_hop": 1, "migration_barrier_eV": {"r²SCAN": 1.78, "PBEsol": 1.75, "RPBE": 1.5}}}], "result": {"in the perfect crystal": {"migration_barrier_eV": {"r²SCAN": 1.35, "PBEsol": 1.24, "RPBE": 1.17}}, "along [010]": {"migration_barrier_eV": {"r²SCAN": 2.05, "PBEsol": 1.91, "RPBE": 1.78}}, "along [-101]": {"migration_barrier_eV": {"r²SCAN": 1.78, "PBEsol": 1.75, "RPBE": 1.5}}, "segregation_energy_eV_negative_if_bound": {"r²SCAN": -0.75, "PBEsol": -0.55, "RPBE": -0.58}, "easiest_top_over_the_lowest_state_in_the_perfect_crystal_eV": {"r²SCAN": 1.03, "PBEsol": 1.2, "RPBE": 0.92}, "easiest_direction_less_the_perfect_crystal_eV": {"r²SCAN": 0.42, "PBEsol": 0.51, "RPBE": 0.32}, "agreement": "The methods agree on the sign. In r²SCAN, PBEsol and RPBE the migration barrier is higher along the boundary. They span 0.19 eV, or 37% of the largest.", "with_the_segregation_energy_counted": {"about": "That difference plus the segregation energy is the change in the activation energy of the flux that this defect carries, while it's dilute and in equilibrium with the perfect crystal. A strongly bound one soon fills its sites, and then gains less. Another defect may carry more.", "easiest_direction_less_the_perfect_crystal_eV": {"r²SCAN": -0.32, "PBEsol": -0.04, "RPBE": -0.26}, "agreement": "In r²SCAN and RPBE that flux has a lower activation energy along the boundary. In PBEsol the difference is within 0.05 eV of zero. They span 0.28 eV, or 88% of the largest."}, "log10_rates": {"about": "The common logarithm of (kT/h) exp(−E/kT), per second, with that migration barrier as E. The prefactor is assumed, and entropies and correlation are left out, so it may be off by a few powers of ten. It's for a defect that is already there.", "at_100_C": {"easiest direction": {"r²SCAN": -11.2, "PBEsol": -10.7, "RPBE": -7.4, "spread": 3.8}, "perfect crystal": {"r²SCAN": -5.3, "PBEsol": -3.9, "RPBE": -2.9, "spread": 2.4}}, "at_400_C": {"easiest direction": {"r²SCAN": -0.2, "PBEsol": 0.0, "RPBE": 1.9, "spread": 2.1}, "perfect crystal": {"r²SCAN": 3.0, "PBEsol": 3.9, "RPBE": 4.4, "spread": 1.4}}}}, "structures": {"of": "Zr in place of Si, with one Si vacancy, at the boundary, relaxed in r²SCAN", "cell_A": [[6.6893, 7.5588, 0.0], [-6.6893, 7.5588, 0.0], [0.0, 0.0, 26.6576]], "boundary_at_z_A": 13.33, "symbols": "Ni Ni Ni Ni Ni Ni Ni Ni Ni Ni Ni Ni Ni Ni Ni Ni Ni Ni Ni Ni Ni Ni Ni Ni Si Si Si Si Si Si Si Si Si Si Si Si Si Si Si Si Ni Ni Ni Ni Ni Ni Ni Ni Ni Ni Ni Ni Ni Ni Ni Ni Ni Ni Ni Ni Ni Ni Ni Ni Ni Ni Ni Ni Ni Ni Ni Ni Ni Ni Ni Ni Ni Ni Ni Ni Ni Ni Ni Ni Ni Ni Ni Ni Ni Ni Ni Ni Ni Ni Ni Ni Ni Ni Ni Ni Ni Ni Ni Ni Ni Ni Ni Ni Ni Ni Ni Ni Ni Ni Ni Ni Ni Ni Ni Ni Ni Ni Ni Ni Ni Ni Ni Ni Si Si Si Si Si Si Si Si Si Si Si Si Si Si Si Si Si Si Si Si Si Si Si Si Si Si Si Si Si Si Si Si Si Si Si Si Si Si Si Si Si Si Si Si Si Si Si Si Si Si Si Si Si Si Si Si Si Si Si Si Si Si Si Si Si Si Si Si Si Si Si Si Si Si Si Si Si Si Si Si Si Si Si Si Si Si Si Si Si Si Si Si Si Si Zr", "lowest_form_A": [[0.57, 6.38, 0.34], [4.44, 6.38, 0.34], [0.96, 4.14, 1.7], [4.05, 4.14, 1.7], [2.51, 0.21, 1.78], [5.85, 0.26, 1.91], [5.85, 4.04, 24.75], [2.51, 3.99, 24.88], [0.96, 0.36, 24.96], [4.05, 0.36, 24.96], [4.44, 2.61, 26.31], [0.57, 2.6, 26.31], [0.57, 13.94, 0.34], [4.44, 13.94, 0.34], [0.96, 11.7, 1.7], [4.05, 11.7, 1.7], [2.51, 7.77, 1.78], [5.85, 7.82, 1.91], [5.85, 11.6, 24.75], [2.51, 11.55, 24.88], [0.96, 7.92, 24.96], [4.05, 7.92, 24.96], [4.44, 10.16, 26.31], [0.57, 10.16, 26.31], [2.51, 5.13, 0.21], [5.85, 4.46, 0.3], [0.84, 1.82, 1.82], [4.18, 1.82, 1.82], [0.84, 5.6, 24.84], [4.18, 5.6, 24.84], [5.85, 0.68, 26.36], [2.51, 1.35, 26.45], [2.51, 12.69, 0.21], [5.85, 12.02, 0.3], [0.84, 9.38, 1.82], [4.18, 9.38, 1.82], [0.84, 13.16, 24.84], [4.18, 13.16, 24.84], [5.85, 8.24, 26.36], [2.51, 8.91, 26.45], [0.83, 2.86, 4.05], [4.18, 2.86, 4.02], [2.5, 6.6, 4.13], [5.84, 6.57, 4.13], [4.18, 0.65, 5.44], [0.84, 0.66, 5.43], [5.85, 4.35, 5.48], [2.5, 4.36, 5.54], [4.18, 6.96, 7.78], [0.84, 6.97, 7.77], [5.83, 3.11, 7.87], [2.52, 3.14, 7.88], [0.83, 4.76, 9.22], [4.28, 4.78, 9.16], [5.81, 0.9, 9.28], [2.52, 0.89, 9.21], [0.84, 5.32, 11.74], [4.31, 3.58, 11.42], [6.15, 7.29, 11.64], [2.52, 7.21, 11.56], [2.95, 4.97, 13.05], [5.62, 5.0, 13.01], [5.69, 1.15, 13.66], [2.96, 1.29, 13.66], [6.01, 3.45, 15.05], [2.41, 3.48, 15.04], [4.15, 7.32, 15.23], [0.83, 7.35, 15.26], [5.85, 4.73, 17.37], [2.53, 4.7, 17.38], [4.17, 1.01, 17.47], [0.84, 0.99, 17.44], [2.52, 6.92, 18.81], [5.86, 6.93, 18.8], [0.83, 3.21, 18.87], [4.18, 3.22, 18.84], [2.51, 0.6, 21.12], [5.85, 0.59, 21.17], [0.84, 4.44, 21.21], [4.18, 4.44, 21.21], [5.85, 2.8, 22.52], [2.51, 2.83, 22.53], [0.83, 6.65, 22.64], [4.19, 6.65, 22.64], [0.83, 10.42, 4.03], [4.18, 10.42, 4.02], [2.52, 14.16, 4.12], [5.86, 14.12, 4.14], [4.17, 8.21, 5.44], [0.84, 8.21, 5.46], [5.86, 11.92, 5.5], [2.51, 11.91, 5.52], [4.18, 14.52, 7.78], [0.83, 14.54, 7.7], [5.84, 10.69, 7.87], [2.54, 10.68, 7.87], [0.84, 12.29, 9.18], [4.08, 12.34, 9.16], [5.84, 8.44, 9.21], [2.55, 8.46, 9.28], [0.83, 11.11, 11.48], [4.06, 11.14, 11.42], [5.84, 14.76, 11.56], [2.21, 14.85, 11.64], [2.74, 12.55, 13.01], [5.42, 12.53, 13.05], [5.41, 8.85, 13.66], [2.68, 8.71, 13.66], [5.96, 11.04, 15.04], [2.35, 11.01, 15.05], [4.21, 14.88, 15.23], [0.83, 14.96, 15.12], [5.84, 12.26, 17.39], [2.51, 12.29, 17.37], [4.2, 8.57, 17.47], [0.84, 8.53, 17.49], [2.5, 14.49, 18.79], [5.85, 14.48, 18.81], [0.83, 10.77, 18.89], [4.18, 10.78, 18.84], [2.51, 8.15, 21.12], [5.86, 8.15, 21.16], [0.84, 12.0, 21.21], [4.17, 12.0, 21.21], [5.85, 10.36, 22.52], [2.51, 10.39, 22.53], [0.83, 14.21, 22.63], [4.18, 14.21, 22.64], [0.83, 6.3, 2.58], [4.18, 6.3, 2.58], [5.85, 4.36, 3.18], [2.5, 4.39, 3.32], [2.51, 1.3, 3.82], [5.86, 1.3, 3.89], [4.17, 5.94, 5.68], [0.84, 5.94, 5.68], [4.17, 2.86, 6.3], [0.83, 2.86, 6.36], [5.84, 0.93, 7.02], [2.51, 0.96, 7.0], [5.87, 5.39, 7.58], [2.5, 5.38, 7.67], [-1.04, 4.98, 10.72], [4.08, 2.47, 9.52], [4.3, 7.03, 10.1], [0.83, 6.99, 10.01], [5.91, 5.09, 10.76], [2.71, 4.98, 10.72], [5.82, 1.93, 11.44], [0.84, 7.16, 13.1], [4.28, 6.95, 12.98], [4.25, 3.15, 13.63], [0.84, 3.69, 13.32], [2.48, 5.76, 15.2], [5.84, 5.78, 15.19], [2.53, 1.3, 15.86], [5.84, 1.3, 15.94], [0.84, 3.19, 16.63], [4.2, 3.22, 16.54], [4.17, 6.29, 17.22], [0.84, 6.25, 17.25], [2.5, 1.64, 19.01], [5.84, 1.62, 19.03], [2.51, 4.72, 19.64], [5.85, 4.72, 19.64], [0.83, 6.64, 20.37], [4.19, 6.64, 20.37], [0.84, 2.18, 20.97], [4.18, 2.18, 20.97], [5.85, 5.08, 22.78], [2.51, 5.09, 22.83], [2.51, 0.63, 23.34], [5.85, 0.59, 23.47], [0.83, 2.52, 24.07], [4.18, 2.52, 24.08], [0.83, 13.86, 2.58], [4.19, 13.86, 2.58], [5.86, 11.92, 3.2], [2.51, 11.96, 3.31], [2.5, 8.86, 3.83], [5.85, 8.86, 3.88], [4.19, 13.5, 5.68], [0.84, 13.5, 5.64], [4.19, 10.42, 6.29], [0.83, 10.42, 6.31], [5.85, 8.51, 6.99], [2.52, 8.49, 7.02], [5.86, 12.94, 7.66], [2.49, 12.95, 7.6], [0.84, 10.0, 9.45], [4.28, 10.03, 9.52], [4.06, 14.59, 10.1], [0.84, 14.58, 9.9], [2.45, 12.65, 10.76], [7.53, 8.69, 13.01], [2.53, 9.49, 11.44], [0.84, 13.68, 13.19], [4.08, 14.51, 12.98], [4.11, 10.71, 13.63], [0.84, 10.17, 13.5], [2.52, 13.34, 15.18], [5.88, 13.32, 15.2], [2.52, 8.86, 15.94], [5.83, 8.86, 15.87], [0.84, 10.73, 16.68], [4.16, 10.78, 16.54], [4.19, 13.85, 17.22], [0.84, 13.86, 17.17], [2.51, 9.19, 19.02], [5.86, 9.19, 19.02], [2.51, 12.29, 19.63], [5.85, 12.27, 19.65], [0.83, 14.2, 20.37], [4.18, 14.2, 20.37], [0.84, 9.73, 20.99], [4.18, 9.74, 20.97], [5.85, 12.64, 22.78], [2.51, 12.64, 22.83], [2.51, 8.18, 23.35], [5.85, 8.15, 23.46], [0.83, 10.08, 24.08], [4.18, 10.08, 24.08], [0.83, 2.43, 10.57]], "top_of_the_easiest_route_A": [[0.57, 6.38, 0.34], [4.44, 6.38, 0.34], [0.96, 4.14, 1.7], [4.05, 4.14, 1.7], [2.51, 0.21, 1.78], [5.85, 0.26, 1.91], [5.85, 4.04, 24.75], [2.51, 3.99, 24.88], [0.96, 0.36, 24.96], [4.05, 0.36, 24.96], [4.44, 2.61, 26.31], [0.57, 2.6, 26.31], [0.57, 13.94, 0.34], [4.44, 13.94, 0.34], [0.96, 11.7, 1.7], [4.05, 11.7, 1.7], [2.51, 7.77, 1.78], [5.85, 7.82, 1.91], [5.85, 11.6, 24.75], [2.51, 11.55, 24.88], [0.96, 7.92, 24.96], [4.05, 7.92, 24.96], [4.44, 10.16, 26.31], [0.57, 10.16, 26.31], [2.51, 5.13, 0.21], [5.85, 4.46, 0.3], [0.84, 1.82, 1.82], [4.18, 1.82, 1.82], [0.84, 5.6, 24.84], [4.18, 5.6, 24.84], [5.85, 0.68, 26.36], [2.51, 1.35, 26.45], [2.51, 12.69, 0.21], [5.85, 12.02, 0.3], [0.84, 9.38, 1.82], [4.18, 9.38, 1.82], [0.84, 13.16, 24.84], [4.18, 13.16, 24.84], [5.85, 8.24, 26.36], [2.51, 8.91, 26.45], [0.82, 2.87, 4.0], [4.18, 2.87, 4.03], [2.51, 6.61, 4.13], [5.85, 6.57, 4.13], [4.18, 0.67, 5.45], [0.82, 0.66, 5.43], [5.86, 4.37, 5.49], [2.51, 4.37, 5.53], [4.18, 6.99, 7.8], [0.87, 6.99, 7.81], [5.9, 3.14, 7.81], [2.46, 3.15, 7.82], [0.88, 4.82, 9.22], [4.19, 4.78, 9.12], [5.93, 0.93, 9.25], [2.43, 0.93, 9.25], [0.76, 3.6, 11.42], [4.18, 3.48, 11.08], [5.76, 7.26, 11.63], [2.6, 7.26, 11.63], [1.76, 5.14, 13.25], [6.6, 5.14, 13.24], [6.04, 1.24, 13.66], [2.32, 1.24, 13.66], [6.01, 3.44, 15.15], [2.35, 3.44, 15.16], [4.18, 7.25, 15.17], [0.9, 7.28, 15.18], [5.88, 4.67, 17.41], [2.48, 4.67, 17.41], [4.18, 1.01, 17.46], [0.8, 0.96, 17.49], [2.51, 6.9, 18.82], [5.85, 6.9, 18.82], [0.81, 3.2, 18.9], [4.18, 3.19, 18.83], [2.51, 0.58, 21.12], [5.85, 0.58, 21.16], [0.84, 4.43, 21.22], [4.18, 4.42, 21.22], [5.85, 2.79, 22.52], [2.51, 2.83, 22.53], [0.83, 6.64, 22.64], [4.18, 6.64, 22.65], [0.84, 10.43, 4.0], [4.18, 10.44, 4.02], [2.5, 14.18, 4.13], [5.86, 14.14, 4.14], [4.18, 8.22, 5.45], [0.86, 8.22, 5.43], [5.85, 11.94, 5.49], [2.51, 11.94, 5.53], [4.18, 14.56, 7.74], [0.8, 14.55, 7.81], [5.85, 10.72, 7.84], [2.51, 10.72, 7.85], [0.78, 12.38, 9.22], [4.18, 12.35, 9.14], [5.85, 8.51, 9.28], [2.52, 8.51, 9.28], [0.91, 11.16, 11.42], [4.18, 11.18, 11.44], [5.68, 14.86, 11.57], [2.68, 14.86, 11.57], [2.46, 12.56, 12.98], [5.9, 12.56, 12.98], [6.03, 8.8, 13.66], [2.33, 8.8, 13.66], [5.74, 11.0, 15.05], [2.61, 11.0, 15.05], [4.18, 14.98, 15.22], [0.77, 14.84, 15.18], [5.8, 12.27, 17.39], [2.55, 12.27, 17.39], [4.18, 8.5, 17.51], [0.86, 8.51, 17.49], [2.5, 14.48, 18.8], [5.86, 14.47, 18.8], [0.86, 10.76, 18.89], [4.18, 10.76, 18.91], [2.51, 8.13, 21.13], [5.85, 8.14, 21.18], [0.85, 11.98, 21.22], [4.18, 11.99, 21.22], [5.85, 10.35, 22.53], [2.51, 10.38, 22.53], [0.83, 14.2, 22.64], [4.18, 14.2, 22.64], [0.84, 6.3, 2.58], [4.18, 6.3, 2.58], [5.85, 4.37, 3.19], [2.51, 4.4, 3.31], [2.5, 1.31, 3.82], [5.86, 1.31, 3.88], [4.18, 5.96, 5.68], [0.84, 5.96, 5.69], [4.18, 2.87, 6.3], [0.81, 2.86, 6.26], [5.89, 0.93, 6.99], [2.48, 0.94, 7.0], [5.85, 5.4, 7.63], [2.51, 5.41, 7.64], [0.81, 2.53, 9.46], [4.18, 2.4, 9.17], [4.18, 6.93, 10.07], [0.87, 7.0, 10.14], [5.82, 5.06, 11.01], [2.54, 5.06, 11.01], [5.84, 2.03, 11.49], [2.52, 2.03, 11.49], [0.76, 7.13, 12.92], [0.81, 3.03, 13.56], [2.57, 5.69, 15.28], [5.79, 5.69, 15.27], [2.46, 1.28, 15.9], [5.9, 1.28, 15.9], [0.71, 3.16, 16.65], [4.18, 3.2, 16.51], [4.18, 6.23, 17.24], [0.82, 6.24, 17.2], [2.5, 1.62, 19.0], [5.86, 1.62, 19.02], [2.51, 4.69, 19.66], [5.85, 4.69, 19.66], [0.83, 6.63, 20.38], [4.18, 6.62, 20.38], [0.83, 2.16, 20.99], [4.18, 2.17, 20.96], [5.85, 5.08, 22.78], [2.51, 5.08, 22.84], [2.51, 0.62, 23.34], [5.85, 0.59, 23.47], [0.84, 2.52, 24.08], [4.18, 2.52, 24.08], [0.83, 13.86, 2.58], [4.18, 13.87, 2.58], [5.85, 11.94, 3.18], [2.51, 11.97, 3.31], [2.52, 8.86, 3.82], [5.84, 8.86, 3.88], [4.18, 13.52, 5.66], [0.83, 13.52, 5.69], [4.18, 10.43, 6.28], [0.86, 10.42, 6.26], [5.84, 8.51, 7.02], [2.52, 8.51, 7.02], [5.88, 12.98, 7.64], [2.47, 12.98, 7.65], [0.86, 10.09, 9.46], [4.18, 10.07, 9.44], [4.18, 14.57, 9.94], [0.8, 14.56, 10.14], [5.84, 12.68, 10.72], [2.52, 12.68, 10.72], [5.8, 9.55, 11.48], [2.56, 9.54, 11.48], [0.92, 14.68, 12.93], [4.18, 14.16, 13.18], [4.18, 10.25, 13.48], [0.86, 10.59, 13.56], [2.51, 13.33, 15.15], [5.84, 13.33, 15.15], [2.54, 8.8, 15.91], [5.82, 8.8, 15.9], [0.95, 10.71, 16.65], [4.18, 10.69, 16.66], [4.18, 13.87, 17.19], [0.85, 13.8, 17.2], [2.51, 9.16, 19.03], [5.84, 9.15, 19.05], [2.51, 12.28, 19.65], [5.85, 12.28, 19.66], [0.83, 14.19, 20.38], [4.18, 14.2, 20.37], [0.84, 9.72, 20.99], [4.18, 9.72, 21.0], [5.85, 12.64, 22.78], [2.51, 12.64, 22.84], [2.51, 8.18, 23.35], [5.85, 8.14, 23.48], [0.83, 10.08, 24.08], [4.18, 10.08, 24.08], [4.18, 3.9, 13.42]]}, "notes_on_the_results": {"doubts": ["For Zr in place of Si, with one Si vacancy, at the boundary: its route along [010] passes a form with an atom on another element's site, and such routes weren't sought systematically."]}, "run_times": ["search for forms and paths on the learned potential PET-MAD, 2 runs (95 to 223 atoms): 32 to 18,928 s each on 16 vCPUs (AMD EPYC 9755).", "r²SCAN relaxations of forms, paths and saddles in the DFT code, 25 runs (95 to 223 atoms): 10 to 250 s each on one H100.", "force constants on the learned potential PET-MAD, from which DFT's optimiser starts, 21 runs (95 to 223 atoms): 37 to 796 s each on 8 vCPUs (AMD EPYC 9755).", "search for forms and paths on the learned potential PET-MAD, 16 runs (95 to 223 atoms): 1 to 1,991 s each on 8 vCPUs (AMD EPYC, AMD EPYC 9755, Intel Xeon).", "r²SCAN single point, with a search for lower electronic states, in the DFT code, 12 runs (223 atoms): 55 to 64 s each on one H100.", "PBEsol stresses of the perfect crystal, for its lattice, in the DFT code (8 atoms): 54 s on 16 vCPUs (AMD EPYC).", "PBEsol single point, with a search for lower electronic states, in the DFT code, 4 runs (223 atoms): 29 to 31 s each on one H100.", "RPBE stresses of the perfect crystal, for its lattice, in the DFT code (8 atoms): 49 s on 16 vCPUs (AMD EPYC).", "RPBE single point, with a search for lower electronic states, in the DFT code, 4 runs (223 atoms): 29 to 30 s each on one H100.", "r²SCAN single point, with a search for lower electronic states, in the DFT code (224 atoms): 55 s on one H200.", "PBEsol single point, with a search for lower electronic states, in the DFT code (224 atoms): 27 s on one H200.", "RPBE single point, with a search for lower electronic states, in the DFT code (224 atoms): 39 s on one H200.", "r²SCAN relaxations of forms, paths and saddles in the DFT code, 8 runs (95 atoms): 217 to 639 s each on 8 vCPUs (AMD EPYC 9755).", "r²SCAN single point, with a search for lower electronic states, in the DFT code, 5 runs (95 to 96 atoms): 413 to 824 s each on 8 vCPUs (AMD EPYC, AMD EPYC 9755).", "PBEsol single point, with a search for lower electronic states, in the DFT code, 3 runs (95 to 96 atoms): 172 to 317 s each on 8 vCPUs (AMD EPYC, AMD EPYC 9755).", "RPBE single point, with a search for lower electronic states, in the DFT code, 3 runs (95 to 96 atoms): 156 to 283 s each on 8 vCPUs (AMD EPYC, AMD EPYC 9755)."]}